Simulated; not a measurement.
{"step": "CH3NH2* → CH2NH2* + H*", "face": "Ni₂Al₃(10-11)", "about": "Part of a network of reactions for the thermal atomic layer deposition of Ni2Al3 on itself. The slab was cut from the crystal at rev-vdW-DF2's lattice (a = 4.023, c = 4.895 Å), and is 8.5 Å thick, with its lowest 56% of atoms held and Al outermost. In rev-vdW-DF2 it had the lowest surface energy of 27 endings of 9 low-index faces that aren't polar, each in its smallest cell, at chemical potentials midway between those of the film's equilibria with its two neighbouring solids. In rev-vdW-DF2's tests of this slab with Cl, CO and an adatom, a finer k-mesh than the energies' moved an energy of adsorption by up to 0.01 eV (0.9%), a wider cell (where the site was the same) by 0.01 eV (0.9%), and more held layers by 0.04 eV (2.9%), where the percentages are of those energies' mean size.", "method": "Plane-wave PAW DFT in our DFT code. rev-vdW-DF2 made the structures and vibrations, from starts that learned potentials proposed, and r²SCAN+rVV10, optB88-vdW and RPBE are single points on those structures. optB88-vdW is close kin to rev-vdW-DF2, so their agreement shows little, and RPBE has no dispersion, so it binds large fragments too weakly. A star marks what is adsorbed. Each fragment is alone in its cell on a clean face, where a film that grows is crowded and rough. Energies are electronic, with no zero-point energy unless they say so. The slab is Al60Ni30, with its lowest 50 atoms held, in a cell of 1.21 nm² by 25 Å, with a dipole correction. Its k-mesh is 2×2 shifted for structures and 3×3 for energies, which are extrapolated from a Gaussian smearing of 0.2 eV. Each energy had a search for lower electronic states. rev-vdW-DF2's also tested for a magnet, and the other methods have spin only where it found one. Wavenumbers are with the slab held still, so by the reduced mass the stretch of a bond to one of its atoms is too low, by up to about half where that atom is much the lighter. Reactants and products are each at their lowest found, and apart, from runs that aren't among those timed here. Free molecules and solids were relaxed in rev-vdW-DF2 too, in cells and meshes of their own, and each method has one cutoff for them and the slab. Atoms count as bonded within 1.22 times the sum of their covalent radii plus 0.1 Å, and hollows of different stacking aren't told apart.", "search": "The learned potential PET-MAD began 18 scans and 40 guesses with the bonds half made, and refined the lowest, which it also tried at 24 other places. Another learned potential climbed from 32 copies of the lowest tops. DFT tried 3 of the lowest paths, and a lower one may exist. Moves between sites and conformers are taken to be faster than the step. One calculator jumped between all these structures, which is the likely cause of any warning on its trajectory's energy.", "known_errors": ["Against 15 barriers of small molecules on Ru, Rh, Ir and NiAl, derived from measurements (three are those of functionals that match molecular beams, one of them RPBE), the mean absolute error was 0.41 eV (46% of the mean size) in rev-vdW-DF2, 0.50 (55%) in r²SCAN+rVV10, 0.35 (39%) in optB88-vdW and 0.16 (18%) in RPBE. On average rev-vdW-DF2 put the 7 from the gas 0.56 eV (77%) too low, the 5 splittings on the surface 0.29 eV (31%) too low and the 3 recombinations 0.28 eV (22%) too high. In rev-vdW-DF2, 29 differences between them of over 0.2 eV (0.87 on average) were 58% off, and 86% had the right sign. So rev-vdW-DF2 missed our pass mark (0.2 eV and 25%, with differences under 50% off and 85% right in sign). RPBE met it. Trends between faces are barely tested. No measured case had a halogen, a precursor or a large ligand, or was on Mo or a silicide.", "A random 162 steps were searched again on PET-MAD alone, about three times as hard and from another seed. In rev-vdW-DF2 its top was over 0.1 eV lower (about 14% of a typical barrier) in 24, and that much higher in 11. Only 10 of the lower ones were converged saddles that lead to the products, and those were at most 0.5 eV lower.", "As a test of the program alone, VASP made r²SCAN+rVV10 single points on the same structures for 1099 steps of smaller fragments without spin. Its barriers differed from our DFT code's by a mean 0.004 eV (0.6% of their mean size), and by at most 0.03."], "outcome": "The top is a saddle that was converged on DFT's forces, with a negative curvature along its mode. DFT relaxations from its two sides gave the structures before and after it. Those could stop at 0.05 eV/Å, so either may be a shelf and no true minimum.", "top_above_the_reactants_eV": {"rev-vdW-DF2": 1.36, "r²SCAN+rVV10": 1.4, "optB88-vdW": 1.42, "RPBE": 1.51, "range": "0.15 eV, 11% of their mean size (0.06 eV without RPBE)"}, "top_above_the_free_molecule_eV": {"rev-vdW-DF2": 0.05, "r²SCAN+rVV10": -0.02, "optB88-vdW": 0.09, "RPBE": 0.71, "range": "0.73 eV, 336% of their mean size (0.11 eV without RPBE)", "signs": "too near zero to tell"}, "reaction_energy_eV": {"rev-vdW-DF2": -0.47, "r²SCAN+rVV10": -0.52, "optB88-vdW": -0.54, "RPBE": -0.36, "range": "0.18 eV, 38% of their mean size (0.07 eV without RPBE)", "signs": "agree"}, "rates": {"about": "By transition-state theory, at kT/h over the highest in free energy of the top and the two sides, with no tunnelling, diffusion or count of equivalent paths. Where two fragments meet, a constant is per site, and is to be multiplied by both coverages. The adsorbate's atoms vibrate harmonically on a rigid slab, with imaginary modes and those under 50 cm⁻¹ raised to that, which understates the entropy of what is loosely bound.", "°C": [200, 300, 400], "forward": {"rev-vdW-DF2_zero_point_change_to_the_top_eV": -0.2, "rev-vdW-DF2_prefactor_over_the_top_at_300_°C_per_s": "5.5e+11", "log10_rate_constant_per_s": {"rev-vdW-DF2": [-0.7, 1.5, 3.1], "r²SCAN+rVV10": [-1.0, 1.2, 2.8], "optB88-vdW": [-1.2, 1.1, 2.7], "RPBE": [-2.3, 0.2, 2.0], "range": [1.6, 1.3, 1.1], "range_without_RPBE": [0.5, 0.4, 0.4]}}, "backward": {"rev-vdW-DF2_zero_point_change_to_the_top_eV": -0.05, "rev-vdW-DF2_prefactor_over_the_top_at_300_°C_per_s": "6.2e+12", "log10_rate_constant_per_s": {"rev-vdW-DF2": [-6.2, -2.9, -0.5], "r²SCAN+rVV10": [-7.1, -3.6, -1.2], "optB88-vdW": [-7.5, -4.0, -1.5], "RPBE": [-6.6, -3.2, -0.8], "range": [1.3, 1.1, 1.0], "range_without_RPBE": [1.3, 1.1, 1.0]}}, "from_the_gas": {"about": "Of an ideal gas that is trapped at every collision, and then either leaves or takes this step, on 15 sites a nm².", "collisions_per_site_and_s_at_10_Pa": [14000.0, 13000.0, 12000.0], "log10_chance_per_collision": {"rev-vdW-DF2": [-4.2, -4.2, -4.1], "r²SCAN+rVV10": [-3.4, -3.6, -3.6], "optB88-vdW": [-4.6, -4.5, -4.4], "RPBE": [-11.1, -9.9, -9.0], "range": [7.7, 6.3, 5.4], "range_without_RPBE": [1.2, 0.9, 0.8]}}}, "in_rev-vdW-DF2": {"apart": {"CH3NH2*": "N to 1 Al", "CH2NH2*": "C to 1 Al; N to 1 Al", "H*": "H to 1 Al"}, "along_the_path": {"before": {"eV_against_the_top_on_the_structures_mesh": -1.37, "parting_C1–H3_Å": 1.1, "bonded": "N to 1 Al"}, "top": {"eV_against_the_top_on_the_structures_mesh": 0.0, "parting_C1–H3_Å": 1.5, "bonded": "C to 1 Al; H to 1 Al; N to 1 Al"}, "after": {"eV_against_the_top_on_the_structures_mesh": -1.47, "parting_C1–H3_Å": 2.97, "bonded": "C to 1 Al; H to 1 Al; N to 1 Al"}}, "at_the_top": {"bonds_to_the_slab_Å": {"C1–Al(s)": [2.31], "H3–Al(s)": [1.85], "N5–Al(s)": [2.08]}, "own_bonds_Å": {"C1–H2": 1.1, "C1–H4": 1.1, "C1–N5": 1.48, "N5–H6": 1.03, "N5–H7": 1.03}, "bader_charge_e": -0.88, "bader_charges_e": {"C1": -0.07, "H2": 0.03, "H3": -0.4, "H4": 0.02, "N5": -1.19, "H6": 0.35, "H7": 0.38}, "work_function_eV": {"clean": 3.87, "with_it": 3.31}, "largest_move_of_a_slab_atom_Å": 0.29, "wavenumbers_cm-1": "1349i 137 173 222 306 370 566 649 828 942 1000 1008 1119 1242 1268 1407 1530 2887 2986 3199 3354", "structure_Å": "C1 0.00 0.00 2.15; H2 0.22 0.50 3.11; H3 1.05 0.81 1.44; H4 -1.10 -0.12 2.07; N5 0.63 -1.34 2.05; H6 1.65 -1.23 2.19; H7 0.29 -1.98 2.77; Al(s) -0.12 0.85 0.01; Al(s) 0.44 -2.10 0.12"}}, "notes": ["No barrier was sought between the gas and its adsorbed state."], "run_times": ["a search for a fragment's poses with the learned potential PET-MAD (97 atoms): 184 s on 16 vCPUs (AMD EPYC).", "a search for a step's saddles with the learned potential PET-MAD (97 atoms): 1,109 s on 16 vCPUs (AMD EPYC).", "rev-vdW-DF2 search for a saddle and its ends in our DFT code, with the learned potential PET-MAD choosing the steps (97 atoms): 588 s on 16 vCPUs (AMD EPYC).", "rev-vdW-DF2 relaxation of a slab in our DFT code (90 atoms): 31 s on 16 vCPUs (AMD EPYC).", "rev-vdW-DF2 single point on a slab in our DFT code, with a search for lower electronic states, 3 runs (90 to 97 atoms): 43 to 650 s each on 16 vCPUs (AMD EPYC, Intel Xeon).", "r²SCAN+rVV10 single point on a slab in our DFT code, with a search for lower electronic states, 2 runs (90 to 97 atoms): 135 to 338 s each on 16 vCPUs (AMD EPYC, Intel Xeon).", "optB88-vdW single point on a slab in our DFT code, with a search for lower electronic states, 2 runs (90 to 97 atoms): 32 to 178 s each on 16 vCPUs (AMD EPYC, Intel Xeon).", "RPBE single point on a slab in our DFT code, with a search for lower electronic states, 2 runs (90 to 97 atoms): 37 to 42 s each on 16 vCPUs (AMD EPYC).", "searches for saddles and their ends with a learned potential, and not DFT (97 atoms): 18 s on one shared H100.", "rev-vdW-DF2 force constants of an adsorbate by finite differences in our DFT code, 2 runs (97 atoms): 499 to 620 s each on 16 vCPUs (AMD EPYC, Intel Xeon)."]}